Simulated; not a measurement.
{"formula": "Hf2Co2In", "space_group": "P4/mbm", "property": "magnetic moments under pressure", "method": {"name": "r²SCAN, from cells of slightly less and more volume with the shape and atoms relaxed, at 0 K", "program": "dft", "known_error": "In our tests of r²SCAN on three strongly magnetic metals, the net moment's fall with pressure was within 12% of the measured one in two of them, but three times too small in YFe₂, and in 29 crystals whose d ln m/d ln V was 1 or more, another meta-GGA found no magnetic order in half, and typically differed by a factor of two in the rest."}, "notes": ["The values leave out spin–orbit coupling.", "The remaining notes are on the crystal's structure and ground state.", "r²SCAN puts the magnetic metals Cr, Fe and Co too low in energy beside many of their compounds, so one that has been made can seem unstable, most of all where that element is among its competing phases.", "r²SCAN can give a metal moments that are too large, or that the real one lacks, and can choose the wrong order."], "structure": {"cell": {"a": 7.177, "c": 3.298}, "sites": [["Hf", "4g", 0.1699, 0.6699, 0], ["Co", "4h", 0.3809, 0.8809, 0.5], ["In", "2b", 0, 0, 0.5]], "relaxed_in": "r²SCAN", "starting_structure": "a calculated one from the Open Quantum Materials Database"}, "values": {"log_moment_slope_with_log_volume": 1.34, "hydrostatic_bulk_modulus_GPa": 130}, "ground_state": {"method": "r²SCAN", "program": "dft", "energy_above_hull_meV_per_atom": 37, "magnetic_order": "antiferromagnetic"}, "notes_on_the_results": {"notes": ["With 2% less and more volume (steps of 0.02 in ln V), and the shape and atoms relaxed, in the same magnetic order, the pressure changes by +2.70 and −2.50 GPa, which is a bulk modulus of 130 GPa. Each 1% of volume changes a by 0.30% and c by 0.40%.", "The integral of the spin density's size, which is 0.67 μB per atom, changes by −2.74% when squeezed and by +2.60% when stretched, so d ln m/d ln V is 1.34."]}, "run_times": {"this_property": ["r²SCAN relaxation in a fixed cell, 5 runs (10 atoms, 500 k-points, spin-polarised): from 21 s (1 step) to 59 s (3 steps) on 16 vCPUs, summing to 3.3 min."]}}